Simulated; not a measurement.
{"film": "amorphous Na₂Si₂O₅", "guest": "Ru", "charge": "+2", "method": "Plane-wave PAW DFT in our DFT code, at Γ, in fixed periodic cells with one added atom of the guest. Many starts were proposed by a learned potential, and r²SCAN found every structure here, with a cutoff of 330 eV, coarse grids and a held total spin. Energies are single points at those structures, with a free spin and the program's search for lower electronic states, in r²SCAN, r²SCAN+rVV10 and PBEsol at 570 eV, and in HSE06 and DD-PBE0 at 510 eV. (The cutoffs are smooth, and the program's warnings quote their upper ends, 10% higher.) Another method may prefer another site, spin or path than r²SCAN's. DD-PBE0 is PBE0 with 1/ε∞ of exact exchange, here 0.44. A full shell with a wide gap was tested for a magnetic state only in r²SCAN. There is no spin–orbit coupling, and no thermal or zero-point term. A cell's highest filled and lowest empty Kohn–Sham levels are given where they lie at the guest, shifted for its images, which can put them outside the gap.", "cells": "The film is modelled by 6 periodic cells, with no surface, which were chosen from 8 for a low energy, a wide gap and few dangling bonds. First the learned potential PET-MAD-S 1.6 quenched them from the melt at a median rate of about 70 K/ps, with springs to keep hot anions from pairing. r²SCAN, in an earlier build of our DFT code, then aged each by keeping whichever of over 100 local disturbances lowered it, and r²SCAN+rVV10 relaxed it to zero stress. This record uses 2 of them.", "check_against_measurements": "This film and charge haven't been checked. In the method's main check, which it missed, singly charged ions' barriers in SiO₂ and As₂Se₃ were about a quarter too low. Six looser comparisons were from 56% too low to 31% too high, and four disputed or doubtful measurements were missed by factors of 2 to 9.", "known_errors": "Cells' barriers scatter by a median 21% of their mean. A missed chain leaves a barrier too high, and a missed site too low. Searched twice as hard from another seed, 11 barriers under 2.8 eV moved by a mean of 7% (37% at worst). Higher ones are usually too high: 11 moved by a mean of 12% (39% at worst), mostly downwards. The RPA, at r²SCAN's structures, differed from 113 full shells' barriers by a mean of 4%, and VASP's r²SCAN from 14 barriers by 1%. In cells four times as large, 9 barriers at charge +1 moved by a mean of 1.4%, and 3 other saddles weren't found again. Real films have rarer and deeper traps, and other defects, than a few small cells do.", "film_alone": {"atoms_in_a_cell": {"Na": 24, "O": 60, "Si": 24}, "density_g_per_cm3": 2.49, "r²SCAN_permittivity_at_Γ_as_a_median_of_three_cells": {"static": 5.92, "optical": 2.27}, "gap_at_Γ_eV": {"r²SCAN": 4.28, "r²SCAN+rVV10": 4.16, "PBEsol": 3.69, "HSE06": 5.36, "DD-PBE0": 8.0}}, "definitions": "A cell's barrier is the highest top on the lowest chain of hops found that takes the guest from its lowest site to a site at least 10 Å away, and counts from the lowest site. The search, in r²SCAN, pulled the guest from the low sites in many directions, ran elastic bands between some of them, converged the saddles that mattered, and relaxed to both sides of each. The other methods were run only at the first site and r²SCAN's one or two highest tops, so they can miss their own highest. It's that atom's own barrier, with no field and no other defect. The charge is the whole cell's, and the barrier has no correction for its images. The film's strain energy is that of its atoms as they stand, with the guest taken away, over the untouched film. Its lasting change compares the last site with the first, each emptied and relaxed. Two of the film's atoms count as bonded up to 0.33 Å over their covalent radii's sum, unless both are Si, Ge, B or P and they share two or more N, O or C neighbours. A bond is listed as broken or made only if their distance also changes by over 0.5 Å, and a metal's contacts with metals, Si or Ge aren't listed.", "this_charge's_mean_energy_over_the_stablest_at_mid-gap_eV": {"r²SCAN": 0.0, "HSE06": 0.0}, "methods_spread_percent_of_r²SCAN's": 9, "methods_agree_on_the_cells'_order": true, "rates": {"about": "log₁₀ of the rate a second of such a move, from each method's mean barrier, with an assumed prefactor of 10¹³ a second, no field, and the film and the charge unchanged. An error of 0.2 eV is 1.5 powers of ten at 400 °C.", "100 °C": {"r²SCAN": -26.6, "r²SCAN+rVV10": -26.6, "PBEsol": -27.2, "HSE06": -25.6, "DD-PBE0": -23.7, "r²SCAN's_slowest_and_fastest_cells": [-28.5, -24.6]}, "400 °C": {"r²SCAN": -8.9, "r²SCAN+rVV10": -8.9, "PBEsol": -9.3, "HSE06": -8.4, "DD-PBE0": -7.4, "r²SCAN's_slowest_and_fastest_cells": [-10.0, -7.8]}}, "by_cell": {"cell 1": {"search": "5 paths that a learned potential proposed, 968 pulls (17 of them drawing together atoms of the film that had lost a bond) and 16 bands met 464 sites and 95 converged saddles, in 46,108 force calls, of which the last 14,620 gained little or nothing.", "r²SCAN": {"first_site": {"film's_bonds_changed": {"broken": {"Na–O": 6, "Si–O": 1}, "made": {"Na–O": 7, "Si–O": 1}}, "neighbours_Å": "O 1.97, O 2.00, O 2.10, O 2.11, Na 2.91", "guest's_Bader_charge_e": 1.09, "cell's_moment_μB": 2.0, "guest's_Hirshfeld_moment_μB": 1.72, "highest_filled_level": {"over_the_film's_valence_edge_eV": 1.19, "share_on_the_guest": 0.79}, "lowest_empty_level": {"over_the_film's_valence_edge_eV": 2.5, "share_on_the_guest": 0.75}, "film's_strain_energy_eV": 4.21, "atoms_within_3.6_Å_of_the_guest_xyz": "O -0.22 1.93 -0.33; O -2.00 -0.08 -0.09; O 2.05 0.43 -0.06; O -0.04 -2.07 0.39; Na 1.44 1.54 2.01; Na 1.52 -2.31 -1.17; Si -2.72 0.42 1.28; Si 0.15 2.59 -1.77; Na -2.08 -2.31 -0.79; Si 2.59 1.87 -0.56; O -1.90 0.51 2.64; Si 0.04 -3.15 1.55; O -0.54 1.73 -3.03; O 1.80 2.36 -1.95"}, "highest_top": {"distance_from_the_lowest_site_Å": 10.2, "film's_bonds_changed_since_then": {"broken": {"Na–O": 13, "Si–O": 1}, "made": {"Na–O": 17, "Si–O": 1}}, "neighbours_Å": "O 2.03, O 2.06, O 2.16, Na 2.88", "guest's_Bader_charge_e": 1.26, "cell's_moment_μB": 4.0, "guest's_Hirshfeld_moment_μB": 3.29, "highest_filled_level": {"over_the_film's_valence_edge_eV": 0.38, "share_on_the_guest": 0.57}, "lowest_empty_level": {"over_the_film's_valence_edge_eV": 1.48, "share_on_the_guest": 0.8}, "film's_strain_energy_eV": 4.17, "atoms_within_3.6_Å_of_the_guest_xyz": "O -0.20 1.61 1.23; O 0.74 -1.09 -1.59; O -1.67 -1.01 0.93; O 2.06 1.81 -0.19; O -0.77 0.79 -2.59; O 1.01 -1.59 2.17; Na 2.20 0.46 1.79; Na -2.39 1.10 1.28; Si 0.02 -0.61 -2.94; Si -0.42 3.12 0.68; Na 2.65 -2.08 -0.52; Si -1.76 -1.98 2.22"}, "hops": [{"top_eV": 2.14, "neighbours_at_the_top_Å": "O 1.92, O 2.10, O 2.19, O 2.28", "next_site_eV": 1.54, "neighbours_there_Å": "O 1.96, O 2.10, O 2.14, O 2.24", "guest_moves_Å": 2.6, "film's_largest_move_Å": 3.9, "lesser_sites_passed": 4}, {"top_eV": 2.28, "neighbours_at_the_top_Å": "O 2.02, O 2.08, O 2.18, O 2.19, Na 2.75, Na 3.56", "next_site_eV": 1.49, "neighbours_there_Å": "O 2.04, O 2.04, O 2.12, O 2.29, Na 3.18, Na 3.64", "guest_moves_Å": 1.2, "film's_largest_move_Å": 3.4, "lesser_sites_passed": 1}, {"top_eV": 2.35, "neighbours_at_the_top_Å": "O 2.03, O 2.08, O 2.19, O 2.26, Na 3.06", "next_site_eV": 0.99, "neighbours_there_Å": "O 2.00, O 2.04, O 2.08, O 2.17, Na 2.67", "guest_moves_Å": 3.8, "film's_largest_move_Å": 3.2, "lesser_sites_passed": 5}, {"top_eV": 2.58, "neighbours_at_the_top_Å": "O 1.97, O 2.08, O 2.11, Na 3.61", "next_site_eV": 1.48, "neighbours_there_Å": "O 1.98, O 2.11, O 2.13, O 2.16, Na 2.75", "guest_moves_Å": 0.2, "film's_largest_move_Å": 1.4, "lesser_sites_passed": 3}, {"top_eV": 2.71, "top_is": "the highest point of a pull or a band, as no saddle converged", "neighbours_at_the_top_Å": "O 1.92, O 2.00, O 2.04, Na 3.01", "next_site_eV": 1.06, "neighbours_there_Å": "O 2.06, O 2.07, O 2.09, O 2.13", "guest_moves_Å": 3.8, "film's_largest_move_Å": 2.8, "lesser_sites_passed": 5}, {"top_eV": 2.78, "neighbours_at_the_top_Å": "O 2.03, O 2.06, O 2.16, Na 2.88", "next_site_eV": 2.58, "neighbours_there_Å": "O 1.94, O 1.99, O 1.99, Na 2.96", "guest_moves_Å": 2.1, "film's_largest_move_Å": 1.6, "lesser_sites_passed": 1}], "film's_bonds_changed_at_the_end": {"broken": {"Na–O": 16, "Si–O": 1}, "made": {"Na–O": 17, "Si–O": 1}}, "lasting_change_in_the_film_eV": -0.04}}, "cell 2": {"search": "14 paths that a learned potential proposed, 1004 pulls (4 of them drawing together atoms of the film that had lost a bond) and 18 bands met 590 sites and 133 converged saddles, in 54,814 force calls, of which the last 14,727 gained little or nothing. It had gone on from a lower site that was found after it first ended.", "r²SCAN": {"lowest_site": {"film's_bonds_changed": {"broken": {"Na–O": 28, "Si–O": 1}, "made": {"Na–O": 24, "Si–O": 1}}, "neighbours_Å": "O 2.00, O 2.01, O 2.01, O 2.03, Na 3.23", "guest's_Bader_charge_e": 1.11, "cell's_moment_μB": 2.0, "guest's_Hirshfeld_moment_μB": 1.69, "highest_filled_level": {"over_the_film's_valence_edge_eV": 1.19, "share_on_the_guest": 0.77}, "lowest_empty_level": {"over_the_film's_valence_edge_eV": 2.44, "share_on_the_guest": 0.74}, "film's_strain_energy_eV": 4.89, "atoms_within_3.6_Å_of_the_guest_xyz": "O 0.56 1.79 0.70; O -0.39 -1.72 -0.96; O -1.69 0.64 -0.87; O 1.55 -0.76 1.07; Si 1.64 2.62 -0.16; Na 1.95 -2.32 -0.65; Na -2.25 0.47 2.26; Si 1.43 -1.56 2.45; Si -0.45 -2.19 -2.51; Na -2.48 -2.27 -0.01; O 1.20 2.74 -1.77; Na -0.91 1.84 -2.81; Si -3.21 0.72 -1.28"}, "highest_top": {"distance_from_the_lowest_site_Å": 10.1, "film's_bonds_changed_since_then": {"broken": {"Na–O": 19}, "made": {"Na–O": 18}}, "neighbours_Å": "O 1.96, O 1.99, O 2.01", "guest's_Bader_charge_e": 1.09, "cell's_moment_μB": 2.0, "guest's_Hirshfeld_moment_μB": 1.71, "highest_filled_level": {"over_the_film's_valence_edge_eV": 0.79, "share_on_the_guest": 0.77}, "lowest_empty_level": {"over_the_film's_valence_edge_eV": 1.93, "share_on_the_guest": 0.58}, "film's_strain_energy_eV": 5.9, "atoms_within_3.6_Å_of_the_guest_xyz": "O -0.33 1.83 -0.60; O 1.96 0.28 -0.20; O -0.06 -1.77 0.95; Na -2.16 -1.84 0.19; O -2.63 -0.15 -1.21; Na -2.68 1.43 0.46; Si 2.83 -0.94 -0.77; O 1.95 -1.70 -2.00; Na 1.96 2.55 -0.70; Si 0.23 -2.19 2.51; Si -0.89 2.82 -1.75; Na 1.17 -3.21 -0.36"}, "hops": [{"top_eV": 1.83, "top_is": "the highest point of a pull or a band, as no saddle converged", "neighbours_at_the_top_Å": "O 1.99, O 2.00, O 2.02, O 2.05, Na 3.57", "next_site_eV": -0.03, "neighbours_there_Å": "O 2.00, O 2.02, O 2.03, O 2.03, Na 3.20", "guest_moves_Å": 0.1, "film's_largest_move_Å": 0.9}, {"top_eV": 2.51, "neighbours_at_the_top_Å": "O 2.02, O 2.04, O 2.32, O 2.33, Na 2.97", "next_site_eV": 1.64, "neighbours_there_Å": "O 2.01, O 2.03, O 2.08, O 2.41, O 2.58, Na 2.88", "guest_moves_Å": 2.4, "film's_largest_move_Å": 3.4, "lesser_sites_passed": 4}, {"top_eV": 2.58, "top_is": "the highest point of a pull or a band, as no saddle converged", "neighbours_at_the_top_Å": "O 1.95, O 2.06, O 2.12, O 2.25", "next_site_eV": 1.45, "neighbours_there_Å": "O 2.10, O 2.12, O 2.12, O 2.23, O 2.26", "guest_moves_Å": 1.3, "film's_largest_move_Å": 1.8}, {"top_eV": 2.81, "neighbours_at_the_top_Å": "O 2.04, O 2.18, O 2.24, O 2.31, O 2.50", "next_site_eV": 2.19, "neighbours_there_Å": "O 1.99, O 2.09, O 2.15, O 2.38, O 2.72, Na 3.70", "guest_moves_Å": 3.7, "film's_largest_move_Å": 3.7, "lesser_sites_passed": 5}, {"top_eV": 2.58, "neighbours_at_the_top_Å": "O 1.97, O 2.03, O 2.30, O 2.40", "next_site_eV": 0.81, "neighbours_there_Å": "O 2.01, O 2.08, O 2.10, O 2.12", "guest_moves_Å": 3.1, "film's_largest_move_Å": 3.6, "lesser_sites_passed": 7}, {"neighbours_at_the_top_Å": "O 1.96, O 1.99, O 2.01", "next_site_eV": 1.36, "neighbours_there_Å": "O 2.02, O 2.03, O 2.05, O 2.06", "guest_moves_Å": 3.5, "film's_largest_move_Å": 2.2, "lesser_sites_passed": 7}], "film's_bonds_changed_at_the_end": {"broken": {"Na–O": 25}, "made": {"Na–O": 29}}, "lasting_change_in_the_film_eV": 0.46}}}, "doubts": ["Some of these results are doubtful; see the notes after them."], "notes_on_the_results": {"doubts": ["At the highest top in cell 1, the state in r²SCAN, r²SCAN+rVV10, HSE06 and DD-PBE0 has a moment of about 4 μB, but the structure was found with 2."]}, "run_times": ["further relaxations at one charge, in r²SCAN at the searches' cutoff, in our DFT code, 2 runs (109 atoms): 3,092 to 4,340 s each on 16 vCPUs (AMD EPYC, Intel Xeon).", "a stretch of the search for hops, in r²SCAN at the searches' cutoff, in our DFT code, 2 runs (109 atoms): 8,203 to 11,461 s each on 16 vCPUs (AMD EPYC, Intel Xeon).", "a stretch of the search for hops, in r²SCAN at the searches' cutoff, in our DFT code, 16 runs (109 atoms): 66 to 4,240 s each on one H100.", "searches for saddles and their ends with a learned potential, and not DFT, 8 runs (109 atoms): 346 to 891 s each on one shared H100.", "saddles from proposed paths, in r²SCAN at the searches' cutoff, in our DFT code, 4 runs (109 atoms): 568 to 769 s each on one H100.", "relaxations of the film with the guest taken out, in r²SCAN at the searches' cutoff, in our DFT code, 4 runs (108 atoms): 199 to 728 s each on 4 vCPUs (AMD EPYC, AMD EPYC 9755, Intel Xeon).", "single points in r²SCAN, with the search for lower states, in our DFT code, 10 runs (108 to 109 atoms): 59 to 1,537 s each on 8 vCPUs (AMD EPYC 9755).", "single points in r²SCAN, then r²SCAN+rVV10, then PBEsol, with the search for lower states, in our DFT code, 5 runs (109 atoms): 325 to 1,503 s each on 8 vCPUs (AMD EPYC 9755, Intel Xeon).", "single points in HSE06, then DD-PBE0, with the search for lower states, in our DFT code, 5 runs (109 atoms): 48 to 68 s each on one H100.", "bands that could complete a lower chain, in r²SCAN at the searches' cutoff, in our DFT code (109 atoms): 210 s on one H100."]}